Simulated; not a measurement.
{"fragment": "Si2H6", "formula": "Si2H6", "covered_by": "F*, 14 in the cell, or 12.8 a nm²", "face": "Ir(211)", "about": "Part of a network of reactions for the thermal atomic layer deposition of Ir on itself. The slab was cut from the crystal at rev-vdW-DF2's lattice (a = 3.859 Å), and is 8.5 Å thick, with its lowest 50% of atoms held. It has (111) terraces three atoms wide, between (100) steps. In rev-vdW-DF2's tests of this slab with Cl, CO and an adatom, a finer k-mesh than the energies' moved an energy of adsorption by up to 0.008 eV (0.4%), a wider cell (where the site was the same) by 0.009 eV (0.5%), and more held layers by 0.02 eV (1.2%), where the percentages are of those energies' mean size.", "method": "Plane-wave PAW DFT in our DFT code. rev-vdW-DF2 made the structures and vibrations, from starts that learned potentials proposed, and r²SCAN+rVV10, optB88-vdW and RPBE are single points on those structures. optB88-vdW is close kin to rev-vdW-DF2, so their agreement shows little. RPBE has no dispersion, so it binds large fragments too weakly, to the slab and to each other. A star marks what is adsorbed. Energies are electronic, with no zero-point energy unless they say so. PET-MAD ran with D3 dispersion. The slab is Ir72, with its lowest 36 atoms held, in a cell of 1.09 nm² by 27.5 Å, with a dipole correction. Its k-mesh is 2×2 shifted for structures and 3×3 shifted for energies, which are extrapolated from a Gaussian smearing of 0.2 eV. Each energy had a search for lower electronic states. rev-vdW-DF2's also tested for a magnet, and the other methods have spin only where it found one. In a bond or a structure the slab's atoms are marked (s) and the layer's (l), and z is from the slab's highest atom under the layer alone. Atoms count as bonded within 1.22 times the sum of their covalent radii plus 0.1 Å, and hollows of different stacking aren't told apart. Wavenumbers are with the slab held still, so by the reduced mass the stretch of a bond to one of its atoms is too low, by up to about half where that atom is much the lighter. The layer is held still too, so the stretch of a heavy atom's bond to one of its light atoms can be several times too low. The layer's copies are spectators, and whatever the equation names is added to them. Every structure has that same count, which stay whole on the slab but are arranged anew, and its energy is taken against the layer alone, as its own search arranged it, which needn't be the lowest way. What is added can squeeze the spectators into the rest of a small cell, which can cost more than on a wide face at this coverage. Only a metal atom that is added, bare or in a complex, may bond to spectators, and not if one of its ligands is their like. Any other bond to one counts as another species, and so as another step. Whether such a layer would form, or last at a process's temperature, isn't tested here.", "the_layer_alone_in_rev-vdW-DF2": {"copies_by_their_bonds": {"F to 2 Ir": 8, "F to 1 Ir": 6}}, "known_errors": ["Against 9 binding energies of H, O and small molecules on Ru, Rh and Ir, derived from measurements, the mean absolute error was 0.33 eV (29% of the mean size) in rev-vdW-DF2, 0.49 (43%) in r²SCAN+rVV10, 0.33 (29%) in optB88-vdW and 0.29 (25%) in RPBE. In rev-vdW-DF2, all of them were too strong. RPBE's error is mostly that of NH₃ and two alkanes, which it binds too weakly or not at all. In rev-vdW-DF2, 7 differences between them of over 0.2 eV (0.61 on average) were 25% off, and 100% had the right sign. So rev-vdW-DF2 missed our pass mark (0.2 eV and 25%, with differences under 50% off and 85% right in sign). Trends between faces are barely tested. No measured case had a halogen, a precursor or a large ligand, or was on Mo or a compound.", "That check is of clean faces. Among spectators only two values were checked, water's binding among O on Ru and CO's barrier to burning among O on Rh (with 0.44 of a layer, against the measured 0.5), and the mean absolute error was 0.18 eV (20% of the mean size) in rev-vdW-DF2, 0.33 (37%) in r²SCAN+rVV10, 0.18 (21%) in optB88-vdW and 0.27 (30%) in RPBE. These are too few for a pass.", "A lower arrangement may exist. A fragment that is no step's reactant has seldom had such a start.", "Of 161 random states and tops on covered faces, a search twice as long from another seed found one lower by over 0.1 eV for 29 (18%), by 1.12 eV at most, and only a higher one for 25. It found one for 1 of the 2 that had none.", "In 14 random cases with no spin in the narrower cells, VASP's r²SCAN+rVV10 gave the saddles' heights over their two ends within 0.008 eV of this program's on average (1.0% of their mean size), and 0.04 eV at worst."], "search": "The learned potential PET-MAD relaxed 56 starts, and then 40 changes to the lowest. The starts brought the free molecule down onto the layer or into a hole in it, so a lower form may lie behind a barrier. Some were set aside, as it broke up (12 starts); it bonded to a spectator (4 starts); a spectator rose out of contact with the slab (1 start). Another learned potential relaxed the lowest again. DFT relaxed 5 of the proposed structures.", "reaction": "Si2H6(g) → Si2H6*", "its_energy_eV": {"covered": {"rev-vdW-DF2": -1.08, "r²SCAN+rVV10": -1.6, "optB88-vdW": -1.04, "RPBE": 0.77, "range": "2.37 eV, 211% of their mean size (0.56 eV without RPBE)", "signs": "differ, but only by RPBE's"}}, "entrance": "PET-MAD pressed the molecule through the layer onto the slab and lifted it off in several ways, and DFT relaxed only the highest point of the lowest one or two, with the height of its centre held and springs that keep its bonds from stretching far, which can raise it. A point whose layer then moved by over 0.8 Å is passed over, so the easiest way in may be lower. It lay 3.7 Å from the slab, and at 0.17 eV against the free molecule in rev-vdW-DF2. It was still 1.8 Å above the layer there, so that energy probably comes from bending the molecule or rearranging the layer, which weren't told apart. It may be a real cost of getting ready to bind, or may be the search's.", "in_rev-vdW-DF2": {"bonded": "Si to 1 Ir; H to 1 Ir (×2)", "bonds_to_the_slab_Å": {"Si1–Ir(s)": [2.78], "H4–Ir(s)": [1.66], "H8–Ir(s)": [1.73]}, "own_bonds_Å": {"Si1–H2": 1.49, "Si1–H3": 1.48, "Si1–H4": 1.68, "Si1–Si5": 2.34, "Si5–H6": 1.48, "Si5–H7": 1.48, "Si5–H8": 1.61}, "bader_charge_e": 0.72, "bader_charges_e": {"Si1": 1.87, "H2": -0.57, "H3": -0.58, "H4": -0.33, "Si5": 1.91, "H6": -0.58, "H7": -0.58, "H8": -0.42}, "work_function_eV": {"the_layer_alone": 7.7, "with_it": 6.69}, "wavenumbers_cm-1": "93 104 126 150 173 338 377 428 448 538 605 621 645 707 881 916 966 1170 1819 1828 2165 2196 2225 2245", "to_the_nearest_spectators_Å": ["H4–F(l) 2.03", "H3–F(l) 2.35", "Si5–F(l) 2.80"], "structure_Å": "Si1 0.00 0.00 2.04; H2 -0.15 -1.37 2.61; H3 1.23 0.67 2.52; H4 0.17 -0.86 0.61; Si5 -2.01 1.17 2.25; H6 -3.16 0.31 2.63; H7 -2.02 2.47 2.96; H8 -2.42 1.60 0.75; Ir(s) 0.38 0.13 -0.71; Ir(s) -1.72 1.85 -0.81; F(l) -0.20 -2.85 0.49; F(l) 3.45 0.41 1.79; F(l) 0.08 2.98 1.82"}, "notes": ["On the clean face it relaxed to SiH2* + SiH* + 3 H*."], "doubts": ["Some of these results are doubtful; see the notes after them."], "notes_on_the_results": {"doubts": ["Si2H6* has a pose 1.10 eV lower in rev-vdW-DF2 that counts as broken, though its Si–H distance is only 1.95 Å, so its energy depends on where a bond is taken to end.", "In rev-vdW-DF2 3 of 5 starts of Si2H6* didn't stay as they were. The lowest of those became SiH3SiH* + 2 H*, 1.10 eV below the given state, which may be short-lived.", "On PET-MAD 17 of 56 starts of Si2H6* broke up, so it may split where it reaches the slab, as most of those starts put it in a ready hole in the layer. Its state is only the lowest that stayed whole."]}, "run_times": ["a search for a fragment's layers with the learned potential PET-MAD (98 atoms): 3,313 s on 16 vCPUs (AMD EPYC).", "anneals by molecular dynamics, and relaxations with a learned potential, and not DFT (86 atoms): 99 s on one shared H100.", "relaxations with a learned potential, and not DFT, 2 runs (86 to 94 atoms): 2 s each on one shared H100.", "rev-vdW-DF2 relaxation of a slab in our DFT code, 10 runs (86 to 94 atoms): 66 to 269 s each on 16 vCPUs (AMD EPYC, Intel Xeon).", "rev-vdW-DF2 single point on a slab in our DFT code, with a search for lower electronic states, 5 runs (86 to 94 atoms): 44 to 1,345 s each on 16 vCPUs (AMD EPYC, Intel Xeon).", "a search for a fragment's poses with the learned potential PET-MAD (80 atoms): 322 s on 16 vCPUs (Intel Xeon).", "a search for a fragment's poses among spectators with the learned potential PET-MAD (94 atoms): 760 s on 16 vCPUs (Intel Xeon).", "r²SCAN+rVV10 single point on a slab in our DFT code, with a search for lower electronic states, 3 runs (86 to 94 atoms): 216 to 574 s each on 16 vCPUs (AMD EPYC, Intel Xeon).", "optB88-vdW single point on a slab in our DFT code, with a search for lower electronic states, 3 runs (86 to 94 atoms): 70 to 210 s each on 16 vCPUs (AMD EPYC, Intel Xeon).", "RPBE single point on a slab in our DFT code, with a search for lower electronic states, 3 runs (86 to 94 atoms): 36 to 98 s each on 16 vCPUs (AMD EPYC, Intel Xeon).", "rev-vdW-DF2 force constants of an adsorbate by finite differences in our DFT code, 2 runs (94 atoms): 585 to 673 s each on 16 vCPUs (Intel Xeon).", "rev-vdW-DF2 relaxation with a molecule's height held in our DFT code, with the learned potential PET-MAD choosing the steps, 2 runs (94 atoms): 128 to 1,286 s each on 16 vCPUs (AMD EPYC, Intel Xeon)."]}